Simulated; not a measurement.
{"fragment": "cyclo[CH2CHCHCHCHCH]", "formula": "C6H7", "face": "Mo₅Si₃(110)", "about": "Part of a network of reactions for the thermal atomic layer deposition of Mo5Si3 on itself. The slab was cut from the crystal at rev-vdW-DF2's lattice (a = 9.661, c = 4.905 Å), and is 6.8 Å thick, with its lowest 39% of atoms held and Si outermost. In rev-vdW-DF2 it had the lowest surface energy of 18 endings of 3 low-index faces that aren't polar, each in its smallest cell, at chemical potentials midway between those of the film's equilibria with its two neighbouring solids. In rev-vdW-DF2's tests of this slab with Cl, CO and an adatom, a finer k-mesh than the energies' moved an energy of adsorption by up to 0.01 eV (0.7%), a wider cell (where the site was the same) by 0.010 eV (0.5%), and more held layers by 0.11 eV (5.8%), where the percentages are of those energies' mean size.", "method": "Plane-wave PAW DFT. rev-vdW-DF2 made the structures and vibrations, from starts that learned potentials proposed, and r²SCAN+rVV10, optB88-vdW and RPBE are single points on those structures. optB88-vdW is close kin to rev-vdW-DF2, so their agreement shows little, and RPBE has no dispersion, so it binds large fragments too weakly. A star marks what is adsorbed. Each fragment is alone in its cell on a clean face, where a film that grows is crowded and rough. Energies are electronic, with no zero-point energy unless they say so. The slab is Mo30Si24, with its lowest 21 atoms held, in a cell of 1.01 nm² by 22.5 Å, with a dipole correction. Its k-mesh is 2×2 shifted for structures and 3×3 for energies, which are extrapolated from a Gaussian smearing of 0.2 eV. Each energy had a search for lower electronic states. rev-vdW-DF2's also tested for a magnet, and the other methods have spin only where it found one. Free molecules and solids were relaxed in rev-vdW-DF2 too, in cells and meshes of their own, and each method has one cutoff for them and the slab. Atoms count as bonded within 1.22 times the sum of their covalent radii plus 0.1 Å, and hollows of different stacking aren't told apart. Wavenumbers are with the slab held still, so by the reduced mass the stretch of a bond to one of its atoms is too low, by up to about half where that atom is much the lighter.", "search": "The learned potential PET-MAD relaxed 112 starts, which were made by docking it at random sites. It then tried 96 changes to the lowest. Another learned potential relaxed 144 more starts. DFT relaxed 5 of the proposed structures.", "known_errors": ["Against 9 binding energies of H, O and small molecules on Ru, Rh and Ir, derived from measurements, the mean absolute error was 0.33 eV (29% of the mean size) in rev-vdW-DF2, 0.49 (43%) in r²SCAN+rVV10, 0.33 (29%) in optB88-vdW and 0.29 (25%) in RPBE. In rev-vdW-DF2, all of them were too strong. RPBE's error is mostly that of NH₃ and two alkanes, which it binds too weakly or not at all. In rev-vdW-DF2, 7 differences between them of over 0.2 eV (0.61 on average) were 25% off, and 100% had the right sign. So rev-vdW-DF2 missed our pass mark (0.2 eV and 25%, with differences under 50% off and 85% right in sign). Trends between faces are barely tested. No measured case had a halogen, a precursor or a large ligand, or was on Mo or a compound.", "A random 75 early fragments were searched again, about three times as hard and from another seed. In rev-vdW-DF2 that found a state over 0.1 eV lower (3% of a mean formation energy) in 6 of them, by at most 0.8 eV. The larger ones among them had had about 50 to 65 starts on PET-MAD, where later ones have 112."], "first_starts_that_became_something_else_on_PET-MAD": {"[CH]1[CH][CH]2[CH][CH]2[CH2]1*": 5, "cyclo[CCHCH2CHCHCH]* + H*": 3}, "formation_energy_eV": {"reaction": "6 CH4(g) → cyclo[CH2CHCHCHCHCH]* + 8.5 H2(g)", "rev-vdW-DF2": 5.4, "r²SCAN+rVV10": 6.16, "optB88-vdW": 5.41, "RPBE": 7.5, "range": "2.10 eV, 34% of their mean size (0.76 eV without RPBE)", "signs": "agree"}, "in_rev-vdW-DF2": {"bonded": "C to 1 Si (×2); C to 2 Mo; H to 1 Mo", "bonds_to_the_slab_Å": {"C3–Si(s)": [1.97], "C5–Si(s)": [1.95], "C10–Mo(s)": [2.31, 2.56], "H11–Mo(s)": [2.13]}, "own_bonds_Å": {"C1–C3": 1.49, "C3–C5": 1.56, "C5–C7": 1.54, "C7–C10": 1.55, "C10–H11": 1.14, "C1–C12": 1.35, "C10–C12": 1.48}, "bader_charge_e": -1.48, "bader_charges_e": {"C1": -0.06, "C3": -0.55, "C5": -0.58, "C7": 0.05, "C10": -0.31, "C12": -0.06}, "work_function_eV": {"clean": 4.92, "with_it": 4.36}, "d_band_centre_of_the_bonded_atoms_when_clean_eV": -0.32, "largest_move_of_a_slab_atom_Å": 0.18, "poses_and_their_eV_above_it_on_the_structures_mesh": [["C to 1 Si (×2); C to 2 Mo; H to 1 Mo", 0.0], ["C to 1 Mo (×3); C to 1 Si (×2)", 0.24], ["C to 2 Mo; H to 1 Mo; C to 1 Mo; C to 1 Si", 0.32], ["C to 1 Si (×2)", 0.6]], "structure_Å": "C1 0.00 0.00 2.24; H2 0.80 -0.51 2.78; C3 0.18 1.43 1.89; H4 0.93 1.94 2.51; C5 -1.14 2.27 1.79; H6 -1.17 3.02 2.60; C7 -2.39 1.38 1.86; H8 -3.28 1.93 1.49; H9 -2.59 1.12 2.92; C10 -2.16 0.05 1.09; H11 -3.12 -0.56 1.19; C12 -1.07 -0.68 1.77; H13 -1.18 -1.76 1.95; Si(s) 0.86 1.42 0.04; Si(s) -1.06 3.15 0.06; Mo(s) -1.56 0.68 -1.06; Mo(s) -3.32 -1.16 -0.85"}, "run_times": ["a search for a fragment's poses with the learned potential PET-MAD (67 atoms): 426 s on 16 vCPUs (AMD EPYC).", "relaxations with a learned potential, and not DFT (67 atoms): 25 s on one shared H100.", "rev-vdW-DF2 relaxation of a slab, 6 runs (54 to 67 atoms): 20 to 315 s each on 16 vCPUs (AMD EPYC, Intel Xeon).", "rev-vdW-DF2 single point on a slab, with a search for lower electronic states, 3 runs (54 to 67 atoms): 14 to 230 s each on 16 vCPUs (AMD EPYC, Intel Xeon).", "r²SCAN+rVV10 single point on a slab, with a search for lower electronic states, 2 runs (54 to 67 atoms): 81 to 105 s each on 16 vCPUs (AMD EPYC, Intel Xeon).", "optB88-vdW single point on a slab, with a search for lower electronic states, 2 runs (54 to 67 atoms): 19 to 74 s each on 16 vCPUs (AMD EPYC, Intel Xeon).", "RPBE single point on a slab, with a search for lower electronic states, 2 runs (54 to 67 atoms): 16 to 27 s each on 16 vCPUs (AMD EPYC).", "rev-vdW-DF2 force constants of an adsorbate by finite differences in the DFT code, 3 runs (67 atoms): 193 to 567 s each on 16 vCPUs (AMD EPYC, Intel Xeon)."]}